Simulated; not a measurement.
{"material": "amorphous Hf₀.₇In₀.₃O₁.₈₅ on 4H-SiC", "family": "amorphous insulators on GaN and silicon carbide", "design": {"channel": "4H-SiC", "host": "Hf", "guest": "In", "share": 0.3, "nitrogen": 0}, "what": "band alignment of amorphous Hf₀.₇In₀.₃O₁.₈₅ on 4H-SiC(0001)", "method": "The line-up is the mean of 10 stacks in r²SCAN, and the insulator's edges are the median of 6 vibrating cells in dielectric-dependent PBE0. All were quenched with the learned potential PET-MAD. The channel's edges are HSE06's, with spin–orbit coupling. The code is our DFT code, but for the channel's lattice and spin–orbit shift and the permittivity, which are VASP's. The interfaces are abrupt, with no interlayer. A stack has a gap if r²SCAN gives it over 0.3 eV at its one k-point. The others are averaged in, and the barriers are unsound if they are the majority. The optical permittivity is from r²SCAN in VASP.", "check_against_measurements": {"summary": "Barriers for holes were compared with 18 photoemission values from three groups, mostly of simple oxides on GaN. A change of insulator within one group's values was 0.63 eV off, against 1.03 eV for predicting no change, but among the metal oxides alone it was hardly better than predicting no change. Barriers for electrons failed the same check (1.6 eV off, no better than no change), and oxynitrides, the interface's own dipole and the other properties are unchecked.", "properties": {"barrier for holes": {"bar": "missed, with an error in a change of 0.63 eV, where 0.5 was allowed and predicting no change gives 1.03", "least_change_taken_as_resolved": "0.65 eV"}}, "failed": {"barrier for electrons": "an error in a change of 1.63 eV, against a bar of 0.50 and 1.60 for predicting no change"}}, "known_limit": "Against 12 measured cases on GaN and SiC, ten of this method's conduction edges were within about 0.8 eV, as often high as low. MgO's was about 3 eV too low, and that of an oxide of Al and Ti 1.5 eV too high. So a change in the barrier for electrons between insulators was no better than predicting none.", "caveats": ["By our own rule, a cell is partly crystallised if its cations' strongest Bragg peak is over half a perfect crystal's. Glassy ones have 0.15 to 0.4 of it, and some lie between.", "The hybrid's gaps of these glasses can miss those of real films by about 2 eV either way. Silica's is 9.9 eV against a measured 8.9 (Afanas'ev and Stesmans, 2000), and MgO's barriers on GaN are 2.3 eV for holes and 0.1 for electrons, against a measured 1.2 and 2.8 (Supardan and colleagues, 2019)."], "against_photoemission": "This very pair wasn't compared. In the check's HfO₂ on 4H-SiC, the insulator's conduction edge over the channel's valence edge is 0.23 eV above one group's measured value, and the barrier for holes is 0.57 eV above one group's measured value. This design may miss by another amount.", "percent_of_stacks_with_a_gap": 100.0, "channel_gap_ev": 3.137, "values": {"electron_barrier_ev": -0.441, "hole_barrier_ev": 2.181, "insulator_gap_ev": 4.877, "density_g_cm3": 8.257, "optical_permittivity": 4.068}, "standard_errors_of_sampling": {"electron_barrier_ev": 0.11, "hole_barrier_ev": 0.08, "insulator_gap_ev": 0.115, "density_g_cm3": 0.102, "optical_permittivity": 0.053}, "partly_crystallised_but_counted_with_the_rest": {"stacks": "2 of 10", "cells_of_the_glass": "0 of 6"}, "definitions": "The barrier for holes is the channel's valence edge less the insulator's, and that for electrons is the insulator's conduction edge less the channel's. By our own rule, the glass's valence edge passes over one filled level for every 20 anions, which in oxides usually puts it 0.2 to 0.7 eV under the highest, and with nitrogen can put it further. Its conduction edge passes over up to as many empty levels that are spread over fewer than ten atoms.", "run_times": ["r²SCAN and HSE06 on the channel's crystal in our DFT code (8 atoms): 8 s on 16 vCPUs (Intel Xeon).", "melt, quench and vibrations of the glass with PET-MAD, 6 runs (114 atoms): 968 to 2,428 s each on 4 vCPUs (AMD EPYC, Intel Xeon).", "r²SCAN relaxation of the glass in our DFT code, 6 runs (114 atoms): 215 to 693 s each on 16 vCPUs (AMD EPYC, Intel Xeon).", "levels of the glass in our DFT code, once with HSE06 and twice with dielectric-dependent PBE0, 6 runs (114 atoms): 600 to 2,078 s each on 16 vCPUs (AMD EPYC, Intel Xeon).", "melt and quench of the insulator on the channel with PET-MAD, 10 runs (277 atoms): 1,181 to 1,720 s each on 16 vCPUs (AMD EPYC).", "r²SCAN relaxation of the stack in our DFT code, 10 runs (373 atoms): 213 to 654 s each on 16 vCPUs (AMD EPYC, Intel Xeon)."]}